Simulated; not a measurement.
{"series": "A film of polar (Pca2₁) Hf₀.₅Zr₀.₅O₂ (001), 8 cation planes thick, at the polar bulk's lattice, between RuAl(110) electrodes", "what_changes": "the foreign atoms at the top face", "about": "These values are gathered from the members' own records, and the series may have further members that aren't given here. A pair of members is compared in the methods that have both. The methods disagree on it if two put it in opposite orders, each by more than any stated margin, and it's otherwise too close to tell if one is within that margin. Signs are counted likewise. A percentage is null where the mean size is within the margin. Agreement between methods doesn't show that they're right.", "quantities": [{"quantity": "the electron barrier at the top electrode, with the polarisation pointing towards it, with HSE06's band edges, in eV", "methods_and_checks": ["Each is a shorted, periodic stack at 0 K, relaxed in r²SCAN+rVV10 in VASP from one domain, with interfaces that the learned potential PET-MAD proposed. The other methods are single points on that structure. The electrodes are strained onto the film, by amounts and in cells that can differ between members. An alloy is one ordered arrangement. A stack with an electrode of pure Fe, Co or Ni has collinear spin, and any other has no spin, even if it's magnetic. A barrier is the distance from the Fermi level to the film's band edge, extrapolated to its outermost cations along the straight line of the electrostatic potential at its middle's atoms, whose slope is the field. In a polar (001) fluorite that line is fitted with a tail from each face, which falls to 31% a plane, so its field is the one that the middle would have without the faces' distortions. The values with HSE06's edges are r²SCAN+rVV10's, moved by HSE06's shift of the edge in the film's bulk, so for one bulk their changes are r²SCAN+rVV10's own. These ideal interfaces miss our marks against measured ones, which are rough, oxidised and full of defects. Our 52 barriers with HSE06's edges are a mean of 0.6 eV (28%) off, counting three that we couldn't calculate as wholly wrong, and their changes between electrodes 0.47 eV (94%), with 71% of signs right. In GaN the Fermi level always came out too near the valence band, by up to 1.2 eV. In our own tests, HSE06 in the whole stack differed from its edges alone by a mean of 0.15 eV, and by up to 0.7 (25%). An electrode twice as thick moved two stacks' barriers by up to 0.07 eV (3%), and Quantum ESPRESSO matched VASP's PBEsol barriers to a mean of 0.01 eV (under 1%). Faces of nearly the same energy can have very different barriers, and the search can miss a lower one. Between HfO₂, Hf₀.₅Zr₀.₅O₂ and ZrO₂ on one electrode, beyond the usual shift between those films, 30% of the barriers differed by over 0.25 eV (14% of their mean), and the worst by 2.5 eV, which can reverse the change on switching. So such a difference may come from the face that was found, and not from the film or electrode."], "members": [{"member": "1/2 F added for each outermost cation", "note": "The film is reconstructed at the face that the polarisation points towards, which can move a barrier by several tenths of an eV.", "HSE06's edges on r²SCAN+rVV10's line-up": 2.6}, {"member": "1/2 H added for each outermost cation", "note": "The film is reconstructed at the face that the polarisation points towards, which can move a barrier by several tenths of an eV. It has doubts on the k-mesh.", "HSE06's edges on r²SCAN+rVV10's line-up": 2.32}, {"member": "1/2 N added for each outermost cation", "note": "The film is reconstructed at the face that the polarisation points towards, which can move a barrier by several tenths of an eV.", "HSE06's edges on r²SCAN+rVV10's line-up": 1.81}, {"member": "1/2 O added and 1/2 H added for each outermost cation", "note": "The film is reconstructed at the face that the polarisation points towards, which can move a barrier by several tenths of an eV. It has doubts on the k-mesh.", "HSE06's edges on r²SCAN+rVV10's line-up": 2.26}, {"member": "1/2 O removed and 1/2 F added for each outermost cation", "note": "The film is reconstructed at the face that the polarisation points towards, which can move a barrier by several tenths of an eV.", "HSE06's edges on r²SCAN+rVV10's line-up": 2.68}, {"member": "1/2 O removed and 1/2 N added for each outermost cation", "note": "The film is reconstructed at the face that the polarisation points towards, which can move a barrier by several tenths of an eV.", "HSE06's edges on r²SCAN+rVV10's line-up": 2.08}, {"member": "no change", "note": "The film is reconstructed at the face that the polarisation points towards, which can move a barrier by several tenths of an eV.", "HSE06's edges on r²SCAN+rVV10's line-up": 2.1}]}, {"quantity": "the electron barrier at the top electrode, with the polarisation pointing towards it, in eV", "methods_and_checks": ["Each is a shorted, periodic stack at 0 K, relaxed in r²SCAN+rVV10 in VASP from one domain, with interfaces that the learned potential PET-MAD proposed. The other methods are single points on that structure. The electrodes are strained onto the film, by amounts and in cells that can differ between members. An alloy is one ordered arrangement. A stack with an electrode of pure Fe, Co or Ni has collinear spin, and any other has no spin, even if it's magnetic. A barrier is the distance from the Fermi level to the film's band edge, extrapolated to its outermost cations along the straight line of the electrostatic potential at its middle's atoms, whose slope is the field. In a polar (001) fluorite that line is fitted with a tail from each face, which falls to 31% a plane, so its field is the one that the middle would have without the faces' distortions. These ideal interfaces miss our marks against measured ones, which are rough, oxidised and full of defects. Our 52 barriers with HSE06's edges are a mean of 0.6 eV (28%) off, counting three that we couldn't calculate as wholly wrong, and their changes between electrodes 0.47 eV (94%), with 71% of signs right. In GaN the Fermi level always came out too near the valence band, by up to 1.2 eV. In our own tests, HSE06 in the whole stack differed from its edges alone by a mean of 0.15 eV, and by up to 0.7 (25%). An electrode twice as thick moved two stacks' barriers by up to 0.07 eV (3%), and Quantum ESPRESSO matched VASP's PBEsol barriers to a mean of 0.01 eV (under 1%). Faces of nearly the same energy can have very different barriers, and the search can miss a lower one. Between HfO₂, Hf₀.₅Zr₀.₅O₂ and ZrO₂ on one electrode, beyond the usual shift between those films, 30% of the barriers differed by over 0.25 eV (14% of their mean), and the worst by 2.5 eV, which can reverse the change on switching. So such a difference may come from the face that was found, and not from the film or electrode."], "members": [{"member": "1/2 F added for each outermost cation", "note": "The film is reconstructed at the face that the polarisation points towards, which can move a barrier by several tenths of an eV.", "r²SCAN+rVV10": 2.18, "PBEsol": 1.89, "LDA": 1.83, "RPBE": 1.96, "TASK": 2.56}, {"member": "1/2 H added for each outermost cation", "note": "The film is reconstructed at the face that the polarisation points towards, which can move a barrier by several tenths of an eV. It has doubts on the k-mesh.", "r²SCAN+rVV10": 1.9, "PBEsol": 1.67, "LDA": 1.61, "RPBE": 1.73, "TASK": 2.25}, {"member": "1/2 N added for each outermost cation", "note": "The film is reconstructed at the face that the polarisation points towards, which can move a barrier by several tenths of an eV.", "r²SCAN+rVV10": 1.39, "PBEsol": 1.23, "LDA": 1.14, "RPBE": 1.24, "TASK": 1.7}, {"member": "1/2 O added and 1/2 H added for each outermost cation", "note": "The film is reconstructed at the face that the polarisation points towards, which can move a barrier by several tenths of an eV. It has doubts on the k-mesh.", "r²SCAN+rVV10": 1.84, "PBEsol": 1.63, "LDA": 1.58, "RPBE": 1.69, "TASK": 2.16}, {"member": "1/2 O removed and 1/2 F added for each outermost cation", "note": "The film is reconstructed at the face that the polarisation points towards, which can move a barrier by several tenths of an eV.", "r²SCAN+rVV10": 2.26, "PBEsol": 1.96, "LDA": 1.9, "RPBE": 2.04, "TASK": 2.64}, {"member": "1/2 O removed and 1/2 N added for each outermost cation", "note": "The film is reconstructed at the face that the polarisation points towards, which can move a barrier by several tenths of an eV.", "r²SCAN+rVV10": 1.66, "PBEsol": 1.42, "LDA": 1.36, "RPBE": 1.48, "TASK": 2.02}, {"member": "no change", "note": "The film is reconstructed at the face that the polarisation points towards, which can move a barrier by several tenths of an eV.", "r²SCAN+rVV10": 1.68, "PBEsol": 1.44, "LDA": 1.38, "RPBE": 1.51, "TASK": 2.03}], "agreement": {"margin": 0.05, "all methods": {"on_each_member's_sign": {"agree": 7, "disagree": 0}, "on_each_pair's_order": {"agree": 19, "disagree": 0, "too_close_to_tell": 2}}, "PBEsol against r²SCAN+rVV10": {"on_each_member's_sign": {"agree": 7, "disagree": 0}, "on_each_pair's_order": {"agree": 19, "disagree": 0, "too_close_to_tell": 2}, "mean_difference": -0.239, "mean_absolute_difference_as_percent_of_the_mean_size": 12.9, "mean_absolute_difference_in_changes_between_members_as_percent_of_their_mean_size": 15.2}, "LDA against r²SCAN+rVV10": {"on_each_member's_sign": {"agree": 7, "disagree": 0}, "on_each_pair's_order": {"agree": 19, "disagree": 0, "too_close_to_tell": 2}, "mean_difference": -0.301, "mean_absolute_difference_as_percent_of_the_mean_size": 16.3, "mean_absolute_difference_in_changes_between_members_as_percent_of_their_mean_size": 13.4}, "RPBE against r²SCAN+rVV10": {"on_each_member's_sign": {"agree": 7, "disagree": 0}, "on_each_pair's_order": {"agree": 19, "disagree": 0, "too_close_to_tell": 2}, "mean_difference": -0.18, "mean_absolute_difference_as_percent_of_the_mean_size": 9.8, "mean_absolute_difference_in_changes_between_members_as_percent_of_their_mean_size": 9.3}, "TASK against r²SCAN+rVV10": {"on_each_member's_sign": {"agree": 7, "disagree": 0}, "on_each_pair's_order": {"agree": 20, "disagree": 0, "too_close_to_tell": 1}, "mean_difference": 0.35, "mean_absolute_difference_as_percent_of_the_mean_size": 19.0, "mean_absolute_difference_in_changes_between_members_as_percent_of_their_mean_size": 8.8}}}, {"quantity": "the electron barrier at the top electrode, with the polarisation pointing away from it, with HSE06's band edges, in eV", "methods_and_checks": ["Each is a shorted, periodic stack at 0 K, relaxed in r²SCAN+rVV10 in VASP from one domain, with interfaces that the learned potential PET-MAD proposed. The other methods are single points on that structure. The electrodes are strained onto the film, by amounts and in cells that can differ between members. An alloy is one ordered arrangement. A stack with an electrode of pure Fe, Co or Ni has collinear spin, and any other has no spin, even if it's magnetic. A barrier is the distance from the Fermi level to the film's band edge, extrapolated to its outermost cations along the straight line of the electrostatic potential at its middle's atoms, whose slope is the field. In a polar (001) fluorite that line is fitted with a tail from each face, which falls to 31% a plane, so its field is the one that the middle would have without the faces' distortions. The values with HSE06's edges are r²SCAN+rVV10's, moved by HSE06's shift of the edge in the film's bulk, so for one bulk their changes are r²SCAN+rVV10's own. These ideal interfaces miss our marks against measured ones, which are rough, oxidised and full of defects. Our 52 barriers with HSE06's edges are a mean of 0.6 eV (28%) off, counting three that we couldn't calculate as wholly wrong, and their changes between electrodes 0.47 eV (94%), with 71% of signs right. In GaN the Fermi level always came out too near the valence band, by up to 1.2 eV. In our own tests, HSE06 in the whole stack differed from its edges alone by a mean of 0.15 eV, and by up to 0.7 (25%). An electrode twice as thick moved two stacks' barriers by up to 0.07 eV (3%), and Quantum ESPRESSO matched VASP's PBEsol barriers to a mean of 0.01 eV (under 1%). Faces of nearly the same energy can have very different barriers, and the search can miss a lower one. Between HfO₂, Hf₀.₅Zr₀.₅O₂ and ZrO₂ on one electrode, beyond the usual shift between those films, 30% of the barriers differed by over 0.25 eV (14% of their mean), and the worst by 2.5 eV, which can reverse the change on switching. So such a difference may come from the face that was found, and not from the film or electrode."], "members": [{"member": "1/2 F added for each outermost cation", "note": "The film is reconstructed at the face that the polarisation points towards, which can move a barrier by several tenths of an eV.", "HSE06's edges on r²SCAN+rVV10's line-up": 1.95}, {"member": "1/2 H added for each outermost cation", "note": "The film is reconstructed at the face that the polarisation points towards, which can move a barrier by several tenths of an eV. It has doubts on the k-mesh.", "HSE06's edges on r²SCAN+rVV10's line-up": 1.9}, {"member": "1/2 N added for each outermost cation", "note": "The film is reconstructed at the face that the polarisation points towards, which can move a barrier by several tenths of an eV.", "HSE06's edges on r²SCAN+rVV10's line-up": 2.18}, {"member": "1/2 O added and 1/2 H added for each outermost cation", "note": "The film is reconstructed at the face that the polarisation points towards, which can move a barrier by several tenths of an eV. It has doubts on the k-mesh.", "HSE06's edges on r²SCAN+rVV10's line-up": 2.04}, {"member": "1/2 O removed and 1/2 F added for each outermost cation", "note": "The film is reconstructed at the face that the polarisation points towards, which can move a barrier by several tenths of an eV.", "HSE06's edges on r²SCAN+rVV10's line-up": 1.95}, {"member": "1/2 O removed and 1/2 N added for each outermost cation", "note": "The film is reconstructed at the face that the polarisation points towards, which can move a barrier by several tenths of an eV.", "HSE06's edges on r²SCAN+rVV10's line-up": 2.06}, {"member": "no change", "note": "The film is reconstructed at the face that the polarisation points towards, which can move a barrier by several tenths of an eV.", "HSE06's edges on r²SCAN+rVV10's line-up": 2.06}]}, {"quantity": "the electron barrier at the top electrode, with the polarisation pointing away from it, in eV", "methods_and_checks": ["Each is a shorted, periodic stack at 0 K, relaxed in r²SCAN+rVV10 in VASP from one domain, with interfaces that the learned potential PET-MAD proposed. The other methods are single points on that structure. The electrodes are strained onto the film, by amounts and in cells that can differ between members. An alloy is one ordered arrangement. A stack with an electrode of pure Fe, Co or Ni has collinear spin, and any other has no spin, even if it's magnetic. A barrier is the distance from the Fermi level to the film's band edge, extrapolated to its outermost cations along the straight line of the electrostatic potential at its middle's atoms, whose slope is the field. In a polar (001) fluorite that line is fitted with a tail from each face, which falls to 31% a plane, so its field is the one that the middle would have without the faces' distortions. These ideal interfaces miss our marks against measured ones, which are rough, oxidised and full of defects. Our 52 barriers with HSE06's edges are a mean of 0.6 eV (28%) off, counting three that we couldn't calculate as wholly wrong, and their changes between electrodes 0.47 eV (94%), with 71% of signs right. In GaN the Fermi level always came out too near the valence band, by up to 1.2 eV. In our own tests, HSE06 in the whole stack differed from its edges alone by a mean of 0.15 eV, and by up to 0.7 (25%). An electrode twice as thick moved two stacks' barriers by up to 0.07 eV (3%), and Quantum ESPRESSO matched VASP's PBEsol barriers to a mean of 0.01 eV (under 1%). Faces of nearly the same energy can have very different barriers, and the search can miss a lower one. Between HfO₂, Hf₀.₅Zr₀.₅O₂ and ZrO₂ on one electrode, beyond the usual shift between those films, 30% of the barriers differed by over 0.25 eV (14% of their mean), and the worst by 2.5 eV, which can reverse the change on switching. So such a difference may come from the face that was found, and not from the film or electrode."], "members": [{"member": "1/2 F added for each outermost cation", "note": "The film is reconstructed at the face that the polarisation points towards, which can move a barrier by several tenths of an eV.", "r²SCAN+rVV10": 1.53, "PBEsol": 1.32, "LDA": 1.25, "RPBE": 1.36, "TASK": 1.8}, {"member": "1/2 H added for each outermost cation", "note": "The film is reconstructed at the face that the polarisation points towards, which can move a barrier by several tenths of an eV. It has doubts on the k-mesh.", "r²SCAN+rVV10": 1.48, "PBEsol": 1.3, "LDA": 1.21, "RPBE": 1.31, "TASK": 1.81}, {"member": "1/2 N added for each outermost cation", "note": "The film is reconstructed at the face that the polarisation points towards, which can move a barrier by several tenths of an eV.", "r²SCAN+rVV10": 1.76, "PBEsol": 1.51, "LDA": 1.46, "RPBE": 1.56, "TASK": 2.1}, {"member": "1/2 O added and 1/2 H added for each outermost cation", "note": "The film is reconstructed at the face that the polarisation points towards, which can move a barrier by several tenths of an eV. It has doubts on the k-mesh.", "r²SCAN+rVV10": 1.62, "PBEsol": 1.38, "LDA": 1.33, "RPBE": 1.44, "TASK": 1.98}, {"member": "1/2 O removed and 1/2 F added for each outermost cation", "note": "The film is reconstructed at the face that the polarisation points towards, which can move a barrier by several tenths of an eV.", "r²SCAN+rVV10": 1.53, "PBEsol": 1.29, "LDA": 1.23, "RPBE": 1.34, "TASK": 1.83}, {"member": "1/2 O removed and 1/2 N added for each outermost cation", "note": "The film is reconstructed at the face that the polarisation points towards, which can move a barrier by several tenths of an eV.", "r²SCAN+rVV10": 1.64, "PBEsol": 1.4, "LDA": 1.33, "RPBE": 1.45, "TASK": 1.98}, {"member": "no change", "note": "The film is reconstructed at the face that the polarisation points towards, which can move a barrier by several tenths of an eV.", "r²SCAN+rVV10": 1.64, "PBEsol": 1.39, "LDA": 1.33, "RPBE": 1.45, "TASK": 1.99}], "agreement": {"margin": 0.05, "all methods": {"on_each_member's_sign": {"agree": 7, "disagree": 0}, "on_each_pair's_order": {"agree": 15, "disagree": 0, "too_close_to_tell": 6}}, "PBEsol against r²SCAN+rVV10": {"on_each_member's_sign": {"agree": 7, "disagree": 0}, "on_each_pair's_order": {"agree": 15, "disagree": 0, "too_close_to_tell": 6}, "mean_difference": -0.23, "mean_absolute_difference_as_percent_of_the_mean_size": 14.4, "mean_absolute_difference_in_changes_between_members_as_percent_of_their_mean_size": 24.8}, "LDA against r²SCAN+rVV10": {"on_each_member's_sign": {"agree": 7, "disagree": 0}, "on_each_pair's_order": {"agree": 15, "disagree": 0, "too_close_to_tell": 6}, "mean_difference": -0.294, "mean_absolute_difference_as_percent_of_the_mean_size": 18.4, "mean_absolute_difference_in_changes_between_members_as_percent_of_their_mean_size": 16.2}, "RPBE against r²SCAN+rVV10": {"on_each_member's_sign": {"agree": 7, "disagree": 0}, "on_each_pair's_order": {"agree": 15, "disagree": 0, "too_close_to_tell": 6}, "mean_difference": -0.184, "mean_absolute_difference_as_percent_of_the_mean_size": 11.5, "mean_absolute_difference_in_changes_between_members_as_percent_of_their_mean_size": 12.0}, "TASK against r²SCAN+rVV10": {"on_each_member's_sign": {"agree": 7, "disagree": 0}, "on_each_pair's_order": {"agree": 15, "disagree": 0, "too_close_to_tell": 6}, "mean_difference": 0.327, "mean_absolute_difference_as_percent_of_the_mean_size": 20.4, "mean_absolute_difference_in_changes_between_members_as_percent_of_their_mean_size": 32.5}}}, {"quantity": "the upward polarisation in the film's middle, as a share of the bulk's at the same strain, after relaxing from the upward state", "methods_and_checks": ["Each is a shorted, periodic stack at 0 K, relaxed in r²SCAN+rVV10 in VASP from one domain, with interfaces that the learned potential PET-MAD proposed. The other methods are single points on that structure. The electrodes are strained onto the film, by amounts and in cells that can differ between members. An alloy is one ordered arrangement. A stack with an electrode of pure Fe, Co or Ni has collinear spin, and any other has no spin, even if it's magnetic. The barriers' changes on switching also miss our mark. Eight are a mean of 0.7 eV (130%) from measured ones, which is worse than guessing no change. SrRuO₃'s screening length on BaTiO₃ is 2.1 and 3.4 times two measured ones. An electrode twice as thick moved two stacks' changes by 0.05 eV (14 and 10%). Faces of nearly the same energy can have very different barriers, and the search can miss a lower one. Between HfO₂, Hf₀.₅Zr₀.₅O₂ and ZrO₂ on one electrode, beyond the usual shift between those films, 30% of the barriers differed by over 0.25 eV (14% of their mean), and the worst by 2.5 eV, which can reverse the change on switching. So such a difference may come from the face that was found, and not from the film or electrode."], "members": [{"member": "1/2 F added for each outermost cation", "note": "The film is reconstructed at the face that the polarisation points towards, which can move a barrier by several tenths of an eV.", "r²SCAN+rVV10": 1.08}, {"member": "1/2 H added for each outermost cation", "note": "The film is reconstructed at the face that the polarisation points towards, which can move a barrier by several tenths of an eV. It has doubts on the k-mesh.", "r²SCAN+rVV10": 1.03}, {"member": "1/2 N added for each outermost cation", "note": "The film is reconstructed at the face that the polarisation points towards, which can move a barrier by several tenths of an eV.", "r²SCAN+rVV10": 0.96}, {"member": "1/2 O added and 1/2 H added for each outermost cation", "note": "The film is reconstructed at the face that the polarisation points towards, which can move a barrier by several tenths of an eV. It has doubts on the k-mesh.", "r²SCAN+rVV10": 1.03}, {"member": "1/2 O removed and 1/2 F added for each outermost cation", "note": "The film is reconstructed at the face that the polarisation points towards, which can move a barrier by several tenths of an eV.", "r²SCAN+rVV10": 1.09}, {"member": "1/2 O removed and 1/2 N added for each outermost cation", "note": "The film is reconstructed at the face that the polarisation points towards, which can move a barrier by several tenths of an eV.", "r²SCAN+rVV10": 1.0}, {"member": "no change", "note": "The film is reconstructed at the face that the polarisation points towards, which can move a barrier by several tenths of an eV.", "r²SCAN+rVV10": 1.0}]}, {"quantity": "the downward polarisation in the film's middle, as a share of the bulk's at the same strain, after relaxing from the downward state", "methods_and_checks": ["Each is a shorted, periodic stack at 0 K, relaxed in r²SCAN+rVV10 in VASP from one domain, with interfaces that the learned potential PET-MAD proposed. The other methods are single points on that structure. The electrodes are strained onto the film, by amounts and in cells that can differ between members. An alloy is one ordered arrangement. A stack with an electrode of pure Fe, Co or Ni has collinear spin, and any other has no spin, even if it's magnetic. The barriers' changes on switching also miss our mark. Eight are a mean of 0.7 eV (130%) from measured ones, which is worse than guessing no change. SrRuO₃'s screening length on BaTiO₃ is 2.1 and 3.4 times two measured ones. An electrode twice as thick moved two stacks' changes by 0.05 eV (14 and 10%). Faces of nearly the same energy can have very different barriers, and the search can miss a lower one. Between HfO₂, Hf₀.₅Zr₀.₅O₂ and ZrO₂ on one electrode, beyond the usual shift between those films, 30% of the barriers differed by over 0.25 eV (14% of their mean), and the worst by 2.5 eV, which can reverse the change on switching. So such a difference may come from the face that was found, and not from the film or electrode."], "members": [{"member": "1/2 F added for each outermost cation", "note": "The film is reconstructed at the face that the polarisation points towards, which can move a barrier by several tenths of an eV.", "r²SCAN+rVV10": 1.03}, {"member": "1/2 H added for each outermost cation", "note": "The film is reconstructed at the face that the polarisation points towards, which can move a barrier by several tenths of an eV. It has doubts on the k-mesh.", "r²SCAN+rVV10": 1.03}, {"member": "1/2 N added for each outermost cation", "note": "The film is reconstructed at the face that the polarisation points towards, which can move a barrier by several tenths of an eV.", "r²SCAN+rVV10": 0.98}, {"member": "1/2 O added and 1/2 H added for each outermost cation", "note": "The film is reconstructed at the face that the polarisation points towards, which can move a barrier by several tenths of an eV. It has doubts on the k-mesh.", "r²SCAN+rVV10": 1.01}, {"member": "1/2 O removed and 1/2 F added for each outermost cation", "note": "The film is reconstructed at the face that the polarisation points towards, which can move a barrier by several tenths of an eV.", "r²SCAN+rVV10": 1.03}, {"member": "1/2 O removed and 1/2 N added for each outermost cation", "note": "The film is reconstructed at the face that the polarisation points towards, which can move a barrier by several tenths of an eV.", "r²SCAN+rVV10": 1.0}]}, {"quantity": "the top electrode's electron barrier with the polarisation pointing away from it, less that with it pointing towards it, in eV", "methods_and_checks": ["Each is a shorted, periodic stack at 0 K, relaxed in r²SCAN+rVV10 in VASP from one domain, with interfaces that the learned potential PET-MAD proposed. The other methods are single points on that structure. The electrodes are strained onto the film, by amounts and in cells that can differ between members. An alloy is one ordered arrangement. A stack with an electrode of pure Fe, Co or Ni has collinear spin, and any other has no spin, even if it's magnetic. A barrier is the distance from the Fermi level to the film's band edge, extrapolated to its outermost cations along the straight line of the electrostatic potential at its middle's atoms, whose slope is the field. In a polar (001) fluorite that line is fitted with a tail from each face, which falls to 31% a plane, so its field is the one that the middle would have without the faces' distortions. A cubic electrode on a perovskite starts from one registry in both polarities, and otherwise each polarity has its own lowest interfaces. A change in their bonding can outweigh the imperfect screening, and reverse the sign. The barriers' changes on switching also miss our mark. Eight are a mean of 0.7 eV (130%) from measured ones, which is worse than guessing no change. SrRuO₃'s screening length on BaTiO₃ is 2.1 and 3.4 times two measured ones. An electrode twice as thick moved two stacks' changes by 0.05 eV (14 and 10%). Faces of nearly the same energy can have very different barriers, and the search can miss a lower one. Between HfO₂, Hf₀.₅Zr₀.₅O₂ and ZrO₂ on one electrode, beyond the usual shift between those films, 30% of the barriers differed by over 0.25 eV (14% of their mean), and the worst by 2.5 eV, which can reverse the change on switching. So such a difference may come from the face that was found, and not from the film or electrode."], "members": [{"member": "1/2 F added for each outermost cation", "note": "The film is reconstructed at the face that the polarisation points towards, which can move a barrier by several tenths of an eV.", "r²SCAN+rVV10": -0.65, "PBEsol": -0.56, "LDA": -0.57, "RPBE": -0.6, "TASK": -0.76}, {"member": "1/2 H added for each outermost cation", "note": "The film is reconstructed at the face that the polarisation points towards, which can move a barrier by several tenths of an eV. It has doubts on the k-mesh.", "r²SCAN+rVV10": -0.42, "PBEsol": -0.37, "LDA": -0.39, "RPBE": -0.42, "TASK": -0.44}, {"member": "1/2 N added for each outermost cation", "note": "The film is reconstructed at the face that the polarisation points towards, which can move a barrier by several tenths of an eV.", "r²SCAN+rVV10": 0.37, "PBEsol": 0.28, "LDA": 0.32, "RPBE": 0.32, "TASK": 0.4}, {"member": "1/2 O added and 1/2 H added for each outermost cation", "note": "The film is reconstructed at the face that the polarisation points towards, which can move a barrier by several tenths of an eV. It has doubts on the k-mesh.", "r²SCAN+rVV10": -0.22, "PBEsol": -0.25, "LDA": -0.25, "RPBE": -0.25, "TASK": -0.18}, {"member": "1/2 O removed and 1/2 F added for each outermost cation", "note": "The film is reconstructed at the face that the polarisation points towards, which can move a barrier by several tenths of an eV.", "r²SCAN+rVV10": -0.73, "PBEsol": -0.67, "LDA": -0.67, "RPBE": -0.7, "TASK": -0.81}, {"member": "1/2 O removed and 1/2 N added for each outermost cation", "note": "The film is reconstructed at the face that the polarisation points towards, which can move a barrier by several tenths of an eV.", "r²SCAN+rVV10": -0.02, "PBEsol": -0.02, "LDA": -0.03, "RPBE": -0.03, "TASK": -0.04}, {"member": "no change", "note": "The film is reconstructed at the face that the polarisation points towards, which can move a barrier by several tenths of an eV.", "r²SCAN+rVV10": -0.04, "PBEsol": -0.05, "LDA": -0.05, "RPBE": -0.06, "TASK": -0.04}], "agreement": {"margin": 0.05, "all methods": {"on_each_member's_sign": {"agree": 5, "disagree": 0, "too_close_to_tell": 2}, "on_each_pair's_order": {"agree": 19, "disagree": 0, "too_close_to_tell": 2}}, "PBEsol against r²SCAN+rVV10": {"on_each_member's_sign": {"agree": 5, "disagree": 0, "too_close_to_tell": 2}, "on_each_pair's_order": {"agree": 20, "disagree": 0, "too_close_to_tell": 1}, "mean_difference": 0.01, "mean_absolute_difference_as_percent_of_the_mean_size": 13.5, "mean_absolute_difference_in_changes_between_members_as_percent_of_their_mean_size": 15.8}, "LDA against r²SCAN+rVV10": {"on_each_member's_sign": {"agree": 5, "disagree": 0, "too_close_to_tell": 2}, "on_each_pair's_order": {"agree": 20, "disagree": 0, "too_close_to_tell": 1}, "mean_difference": 0.01, "mean_absolute_difference_as_percent_of_the_mean_size": 11.0, "mean_absolute_difference_in_changes_between_members_as_percent_of_their_mean_size": 12.3}, "RPBE against r²SCAN+rVV10": {"on_each_member's_sign": {"agree": 5, "disagree": 0, "too_close_to_tell": 2}, "on_each_pair's_order": {"agree": 20, "disagree": 0, "too_close_to_tell": 1}, "mean_difference": -0.00429, "mean_absolute_difference_as_percent_of_the_mean_size": 7.8, "mean_absolute_difference_in_changes_between_members_as_percent_of_their_mean_size": 8.9}, "TASK against r²SCAN+rVV10": {"on_each_member's_sign": {"agree": 5, "disagree": 0, "too_close_to_tell": 2}, "on_each_pair's_order": {"agree": 19, "disagree": 0, "too_close_to_tell": 2}, "mean_difference": -0.0229, "mean_absolute_difference_as_percent_of_the_mean_size": 12.2, "mean_absolute_difference_in_changes_between_members_as_percent_of_their_mean_size": 14.0}}}, {"quantity": "the top electrode's effective screening length, in Å", "methods_and_checks": ["Each is a shorted, periodic stack at 0 K, relaxed in r²SCAN+rVV10 in VASP from one domain, with interfaces that the learned potential PET-MAD proposed. The other methods are single points on that structure. The electrodes are strained onto the film, by amounts and in cells that can differ between members. An alloy is one ordered arrangement. A stack with an electrode of pure Fe, Co or Ni has collinear spin, and any other has no spin, even if it's magnetic. A barrier is the distance from the Fermi level to the film's band edge, extrapolated to its outermost cations along the straight line of the electrostatic potential at its middle's atoms, whose slope is the field. In a polar (001) fluorite that line is fitted with a tail from each face, which falls to 31% a plane, so its field is the one that the middle would have without the faces' distortions. The effective screening length is ε₀ times the barrier's change on switching, over the displacement field's. A cubic electrode on a perovskite starts from one registry in both polarities, and otherwise each polarity has its own lowest interfaces. A change in their bonding can outweigh the imperfect screening, and reverse the sign. The barriers' changes on switching also miss our mark. Eight are a mean of 0.7 eV (130%) from measured ones, which is worse than guessing no change. SrRuO₃'s screening length on BaTiO₃ is 2.1 and 3.4 times two measured ones. An electrode twice as thick moved two stacks' changes by 0.05 eV (14 and 10%). Faces of nearly the same energy can have very different barriers, and the search can miss a lower one. Between HfO₂, Hf₀.₅Zr₀.₅O₂ and ZrO₂ on one electrode, beyond the usual shift between those films, 30% of the barriers differed by over 0.25 eV (14% of their mean), and the worst by 2.5 eV, which can reverse the change on switching. So such a difference may come from the face that was found, and not from the film or electrode."], "members": [{"member": "1/2 F added for each outermost cation", "note": "The film is reconstructed at the face that the polarisation points towards, which can move a barrier by several tenths of an eV.", "r²SCAN+rVV10": -0.049}, {"member": "1/2 H added for each outermost cation", "note": "The film is reconstructed at the face that the polarisation points towards, which can move a barrier by several tenths of an eV. It has doubts on the k-mesh.", "r²SCAN+rVV10": -0.033}, {"member": "1/2 N added for each outermost cation", "note": "The film is reconstructed at the face that the polarisation points towards, which can move a barrier by several tenths of an eV.", "r²SCAN+rVV10": 0.031}, {"member": "1/2 O added and 1/2 H added for each outermost cation", "note": "The film is reconstructed at the face that the polarisation points towards, which can move a barrier by several tenths of an eV. It has doubts on the k-mesh.", "r²SCAN+rVV10": -0.018}, {"member": "1/2 O removed and 1/2 F added for each outermost cation", "note": "The film is reconstructed at the face that the polarisation points towards, which can move a barrier by several tenths of an eV.", "r²SCAN+rVV10": -0.055}, {"member": "1/2 O removed and 1/2 N added for each outermost cation", "note": "The film is reconstructed at the face that the polarisation points towards, which can move a barrier by several tenths of an eV.", "r²SCAN+rVV10": -0.002}, {"member": "no change", "note": "The film is reconstructed at the face that the polarisation points towards, which can move a barrier by several tenths of an eV.", "r²SCAN+rVV10": -0.003}]}, {"quantity": "the built-in voltage, as the top's electron barrier less the bottom's at no displacement field, in V", "methods_and_checks": ["Each is a shorted, periodic stack at 0 K, relaxed in r²SCAN+rVV10 in VASP from one domain, with interfaces that the learned potential PET-MAD proposed. The other methods are single points on that structure. The electrodes are strained onto the film, by amounts and in cells that can differ between members. An alloy is one ordered arrangement. A stack with an electrode of pure Fe, Co or Ni has collinear spin, and any other has no spin, even if it's magnetic. A barrier is the distance from the Fermi level to the film's band edge, extrapolated to its outermost cations along the straight line of the electrostatic potential at its middle's atoms, whose slope is the field. In a polar (001) fluorite that line is fitted with a tail from each face, which falls to 31% a plane, so its field is the one that the middle would have without the faces' distortions. The four built-in voltages that we checked against measurements were a mean of 1.3 V (about 190%) off, and two had the wrong sign. Faces of nearly the same energy can have very different barriers, and the search can miss a lower one. Between HfO₂, Hf₀.₅Zr₀.₅O₂ and ZrO₂ on one electrode, beyond the usual shift between those films, 30% of the barriers differed by over 0.25 eV (14% of their mean), and the worst by 2.5 eV, which can reverse the change on switching. So such a difference may come from the face that was found, and not from the film or electrode."], "members": [{"member": "1/2 F added for each outermost cation", "note": "The film is reconstructed at the face that the polarisation points towards, which can move a barrier by several tenths of an eV.", "r²SCAN+rVV10": 0.14, "PBEsol": 0.13, "LDA": 0.14, "RPBE": 0.13, "TASK": 0.11}, {"member": "1/2 H added for each outermost cation", "note": "The film is reconstructed at the face that the polarisation points towards, which can move a barrier by several tenths of an eV. It has doubts on the k-mesh.", "r²SCAN+rVV10": 0.02, "PBEsol": 0.05, "LDA": 0.04, "RPBE": 0.03, "TASK": 0.01}, {"member": "1/2 N added for each outermost cation", "note": "The film is reconstructed at the face that the polarisation points towards, which can move a barrier by several tenths of an eV.", "r²SCAN+rVV10": -0.08, "PBEsol": -0.05, "LDA": -0.05, "RPBE": -0.07, "TASK": -0.09}, {"member": "1/2 O added and 1/2 H added for each outermost cation", "note": "The film is reconstructed at the face that the polarisation points towards, which can move a barrier by several tenths of an eV. It has doubts on the k-mesh.", "r²SCAN+rVV10": 0.06, "PBEsol": 0.08, "LDA": 0.08, "RPBE": 0.07, "TASK": 0.06}, {"member": "1/2 O removed and 1/2 F added for each outermost cation", "note": "The film is reconstructed at the face that the polarisation points towards, which can move a barrier by several tenths of an eV.", "r²SCAN+rVV10": 0.18, "PBEsol": 0.17, "LDA": 0.17, "RPBE": 0.17, "TASK": 0.17}, {"member": "1/2 O removed and 1/2 N added for each outermost cation", "note": "The film is reconstructed at the face that the polarisation points towards, which can move a barrier by several tenths of an eV.", "r²SCAN+rVV10": 0.01, "PBEsol": 0.01, "LDA": 0.01, "RPBE": 0.01, "TASK": 0.02}], "agreement": {"margin": 0.05, "all methods": {"on_each_member's_sign": {"agree": 3, "disagree": 0, "too_close_to_tell": 3}, "on_each_pair's_order": {"agree": 10, "disagree": 0, "too_close_to_tell": 5}}, "PBEsol against r²SCAN+rVV10": {"on_each_member's_sign": {"agree": 3, "disagree": 0, "too_close_to_tell": 3}, "on_each_pair's_order": {"agree": 10, "disagree": 0, "too_close_to_tell": 5}, "mean_difference": 0.01, "mean_absolute_difference_as_percent_of_the_mean_size": 20.4, "mean_absolute_difference_in_changes_between_members_as_percent_of_their_mean_size": 19.7}, "LDA against r²SCAN+rVV10": {"on_each_member's_sign": {"agree": 3, "disagree": 0, "too_close_to_tell": 3}, "on_each_pair's_order": {"agree": 11, "disagree": 0, "too_close_to_tell": 4}, "mean_difference": 0.01, "mean_absolute_difference_as_percent_of_the_mean_size": 16.3, "mean_absolute_difference_in_changes_between_members_as_percent_of_their_mean_size": 16.2}, "RPBE against r²SCAN+rVV10": {"on_each_member's_sign": {"agree": 4, "disagree": 0, "too_close_to_tell": 2}, "on_each_pair's_order": {"agree": 11, "disagree": 0, "too_close_to_tell": 4}, "mean_difference": 0.00167, "mean_absolute_difference_as_percent_of_the_mean_size": 10.2, "mean_absolute_difference_in_changes_between_members_as_percent_of_their_mean_size": 9.8}, "TASK against r²SCAN+rVV10": {"on_each_member's_sign": {"agree": 4, "disagree": 0, "too_close_to_tell": 2}, "on_each_pair's_order": {"agree": 10, "disagree": 0, "too_close_to_tell": 5}, "mean_difference": -0.00833, "mean_absolute_difference_as_percent_of_the_mean_size": 14.3, "mean_absolute_difference_in_changes_between_members_as_percent_of_their_mean_size": 13.3}}}, {"quantity": "the energy polarised upwards less downwards, in J/m²", "methods_and_checks": ["Each is a shorted, periodic stack at 0 K, relaxed in r²SCAN+rVV10 in VASP from one domain, with interfaces that the learned potential PET-MAD proposed. The other methods are single points on that structure. The electrodes are strained onto the film, by amounts and in cells that can differ between members. An alloy is one ordered arrangement. A stack with an electrode of pure Fe, Co or Ni has collinear spin, and any other has no spin, even if it's magnetic. These energies have no measured values to be checked against. Faces of nearly the same energy can have very different barriers, and the search can miss a lower one. Between HfO₂, Hf₀.₅Zr₀.₅O₂ and ZrO₂ on one electrode, beyond the usual shift between those films, 30% of the barriers differed by over 0.25 eV (14% of their mean), and the worst by 2.5 eV, which can reverse the change on switching. So such a difference may come from the face that was found, and not from the film or electrode."], "members": [{"member": "1/2 F added for each outermost cation", "note": "The film is reconstructed at the face that the polarisation points towards, which can move a barrier by several tenths of an eV.", "r²SCAN+rVV10": -0.35, "PBEsol": -0.35, "LDA": -0.36, "RPBE": -0.29}, {"member": "1/2 H added for each outermost cation", "note": "The film is reconstructed at the face that the polarisation points towards, which can move a barrier by several tenths of an eV. It has doubts on the k-mesh.", "r²SCAN+rVV10": 0.05, "PBEsol": 0.02, "LDA": 0.05, "RPBE": -0.02}, {"member": "1/2 N added for each outermost cation", "note": "The film is reconstructed at the face that the polarisation points towards, which can move a barrier by several tenths of an eV.", "r²SCAN+rVV10": -0.25, "PBEsol": -0.33, "LDA": -0.33, "RPBE": -0.33}, {"member": "1/2 O added and 1/2 H added for each outermost cation", "note": "The film is reconstructed at the face that the polarisation points towards, which can move a barrier by several tenths of an eV. It has doubts on the k-mesh.", "r²SCAN+rVV10": -0.19, "PBEsol": -0.21, "LDA": -0.18, "RPBE": -0.33}, {"member": "1/2 O removed and 1/2 F added for each outermost cation", "note": "The film is reconstructed at the face that the polarisation points towards, which can move a barrier by several tenths of an eV.", "r²SCAN+rVV10": -0.26, "PBEsol": -0.24, "LDA": -0.22, "RPBE": -0.23}, {"member": "1/2 O removed and 1/2 N added for each outermost cation", "note": "The film is reconstructed at the face that the polarisation points towards, which can move a barrier by several tenths of an eV.", "r²SCAN+rVV10": 0.0, "PBEsol": -0.03, "LDA": -0.03, "RPBE": 0.0}], "agreement": {"margin": 0.03, "all methods": {"on_each_member's_sign": {"agree": 4, "disagree": 0, "too_close_to_tell": 2}, "on_each_pair's_order": {"agree": 9, "disagree": 3, "too_close_to_tell": 3}}, "PBEsol against r²SCAN+rVV10": {"on_each_member's_sign": {"agree": 4, "disagree": 0, "too_close_to_tell": 2}, "on_each_pair's_order": {"agree": 12, "disagree": 0, "too_close_to_tell": 3}, "mean_difference": -0.0233, "mean_absolute_difference_as_percent_of_the_mean_size": 16.4, "mean_absolute_difference_in_changes_between_members_as_percent_of_their_mean_size": 21.1}, "LDA against r²SCAN+rVV10": {"on_each_member's_sign": {"agree": 5, "disagree": 0, "too_close_to_tell": 1}, "on_each_pair's_order": {"agree": 13, "disagree": 0, "too_close_to_tell": 2}, "mean_difference": -0.0117, "mean_absolute_difference_as_percent_of_the_mean_size": 15.5, "mean_absolute_difference_in_changes_between_members_as_percent_of_their_mean_size": 25.7}, "RPBE against r²SCAN+rVV10": {"on_each_member's_sign": {"agree": 4, "disagree": 0, "too_close_to_tell": 2}, "on_each_pair's_order": {"agree": 9, "disagree": 3, "too_close_to_tell": 3}, "mean_difference": -0.0333, "mean_absolute_difference_as_percent_of_the_mean_size": 34.5, "mean_absolute_difference_in_changes_between_members_as_percent_of_their_mean_size": 49.3}}}, {"quantity": "the energy of the change, with the film polarised upwards, in eV for each atom or OH added, removed or replaced, against the gases' molecules", "methods_and_checks": ["Each is a shorted, periodic stack at 0 K, relaxed in r²SCAN+rVV10 in VASP from one domain, with interfaces that the learned potential PET-MAD proposed. The other methods are single points on that structure. The electrodes are strained onto the film, by amounts and in cells that can differ between members. An alloy is one ordered arrangement. A stack with an electrode of pure Fe, Co or Ni has collinear spin, and any other has no spin, even if it's magnetic. These energies have no measured values to be checked against. Faces of nearly the same energy can have very different barriers, and the search can miss a lower one. Between HfO₂, Hf₀.₅Zr₀.₅O₂ and ZrO₂ on one electrode, beyond the usual shift between those films, 30% of the barriers differed by over 0.25 eV (14% of their mean), and the worst by 2.5 eV, which can reverse the change on switching. So such a difference may come from the face that was found, and not from the film or electrode."], "members": [{"member": "1/2 F added for each outermost cation", "note": "The film is reconstructed at the face that the polarisation points towards, which can move a barrier by several tenths of an eV.", "r²SCAN+rVV10": -4.43, "PBEsol": -3.96, "LDA": -4.33, "RPBE": -3.63}, {"member": "1/2 H added for each outermost cation", "note": "The film is reconstructed at the face that the polarisation points towards, which can move a barrier by several tenths of an eV. It has doubts on the k-mesh.", "r²SCAN+rVV10": -0.59, "PBEsol": -0.65, "LDA": -0.76, "RPBE": -0.41}, {"member": "1/2 N added for each outermost cation", "note": "The film is reconstructed at the face that the polarisation points towards, which can move a barrier by several tenths of an eV.", "r²SCAN+rVV10": -1.42, "PBEsol": -1.37, "LDA": -1.75, "RPBE": -0.79}, {"member": "1/2 O added and 1/2 H added for each outermost cation", "note": "The film is reconstructed at the face that the polarisation points towards, which can move a barrier by several tenths of an eV. It has doubts on the k-mesh.", "r²SCAN+rVV10": -4.54, "PBEsol": -4.28, "LDA": -4.89, "RPBE": -3.53}, {"member": "1/2 O removed and 1/2 F added for each outermost cation", "note": "The film is reconstructed at the face that the polarisation points towards, which can move a barrier by several tenths of an eV.", "r²SCAN+rVV10": -0.26, "PBEsol": -0.11, "LDA": 0.0, "RPBE": -0.28}, {"member": "1/2 O removed and 1/2 N added for each outermost cation", "note": "The film is reconstructed at the face that the polarisation points towards, which can move a barrier by several tenths of an eV.", "r²SCAN+rVV10": 2.48, "PBEsol": 2.25, "LDA": 2.36, "RPBE": 2.34}], "agreement": {"margin": 0.05, "all methods": {"on_each_member's_sign": {"agree": 5, "disagree": 0, "too_close_to_tell": 1}, "on_each_pair's_order": {"agree": 14, "disagree": 1}}, "PBEsol against r²SCAN+rVV10": {"on_each_member's_sign": {"agree": 6, "disagree": 0}, "on_each_pair's_order": {"agree": 15, "disagree": 0}, "mean_difference": 0.107, "mean_absolute_difference_as_percent_of_the_mean_size": 8.9, "mean_absolute_difference_in_changes_between_members_as_percent_of_their_mean_size": 9.4}, "LDA against r²SCAN+rVV10": {"on_each_member's_sign": {"agree": 5, "disagree": 0, "too_close_to_tell": 1}, "on_each_pair's_order": {"agree": 15, "disagree": 0}, "mean_difference": -0.102, "mean_absolute_difference_as_percent_of_the_mean_size": 9.7, "mean_absolute_difference_in_changes_between_members_as_percent_of_their_mean_size": 9.1}, "RPBE against r²SCAN+rVV10": {"on_each_member's_sign": {"agree": 6, "disagree": 0}, "on_each_pair's_order": {"agree": 14, "disagree": 1}, "mean_difference": 0.41, "mean_absolute_difference_as_percent_of_the_mean_size": 20.3, "mean_absolute_difference_in_changes_between_members_as_percent_of_their_mean_size": 17.9}}}, {"quantity": "the energy of the change, with the film polarised downwards, in eV for each atom or OH added, removed or replaced, against the gases' molecules", "methods_and_checks": ["Each is a shorted, periodic stack at 0 K, relaxed in r²SCAN+rVV10 in VASP from one domain, with interfaces that the learned potential PET-MAD proposed. The other methods are single points on that structure. The electrodes are strained onto the film, by amounts and in cells that can differ between members. An alloy is one ordered arrangement. A stack with an electrode of pure Fe, Co or Ni has collinear spin, and any other has no spin, even if it's magnetic. These energies have no measured values to be checked against. Faces of nearly the same energy can have very different barriers, and the search can miss a lower one. Between HfO₂, Hf₀.₅Zr₀.₅O₂ and ZrO₂ on one electrode, beyond the usual shift between those films, 30% of the barriers differed by over 0.25 eV (14% of their mean), and the worst by 2.5 eV, which can reverse the change on switching. So such a difference may come from the face that was found, and not from the film or electrode."], "members": [{"member": "1/2 F added for each outermost cation", "note": "The film is reconstructed at the face that the polarisation points towards, which can move a barrier by several tenths of an eV.", "r²SCAN+rVV10": -3.85, "PBEsol": -3.38, "LDA": -3.74, "RPBE": -3.15}, {"member": "1/2 H added for each outermost cation", "note": "The film is reconstructed at the face that the polarisation points towards, which can move a barrier by several tenths of an eV. It has doubts on the k-mesh.", "r²SCAN+rVV10": -0.67, "PBEsol": -0.69, "LDA": -0.84, "RPBE": -0.37}, {"member": "1/2 N added for each outermost cation", "note": "The film is reconstructed at the face that the polarisation points towards, which can move a barrier by several tenths of an eV.", "r²SCAN+rVV10": -1.01, "PBEsol": -0.83, "LDA": -1.2, "RPBE": -0.25}, {"member": "1/2 O added and 1/2 H added for each outermost cation", "note": "The film is reconstructed at the face that the polarisation points towards, which can move a barrier by several tenths of an eV. It has doubts on the k-mesh.", "r²SCAN+rVV10": -4.24, "PBEsol": -3.93, "LDA": -4.59, "RPBE": -2.98}, {"member": "1/2 O removed and 1/2 F added for each outermost cation", "note": "The film is reconstructed at the face that the polarisation points towards, which can move a barrier by several tenths of an eV.", "r²SCAN+rVV10": 0.17, "PBEsol": 0.29, "LDA": 0.37, "RPBE": 0.1}, {"member": "1/2 O removed and 1/2 N added for each outermost cation", "note": "The film is reconstructed at the face that the polarisation points towards, which can move a barrier by several tenths of an eV.", "r²SCAN+rVV10": 2.48, "PBEsol": 2.3, "LDA": 2.42, "RPBE": 2.33}], "agreement": {"margin": 0.05, "all methods": {"on_each_member's_sign": {"agree": 6, "disagree": 0}, "on_each_pair's_order": {"agree": 13, "disagree": 2}}, "PBEsol against r²SCAN+rVV10": {"on_each_member's_sign": {"agree": 6, "disagree": 0}, "on_each_pair's_order": {"agree": 15, "disagree": 0}, "mean_difference": 0.147, "mean_absolute_difference_as_percent_of_the_mean_size": 10.3, "mean_absolute_difference_in_changes_between_members_as_percent_of_their_mean_size": 9.3}, "LDA against r²SCAN+rVV10": {"on_each_member's_sign": {"agree": 6, "disagree": 0}, "on_each_pair's_order": {"agree": 15, "disagree": 0}, "mean_difference": -0.0767, "mean_absolute_difference_as_percent_of_the_mean_size": 8.7, "mean_absolute_difference_in_changes_between_members_as_percent_of_their_mean_size": 8.2}, "RPBE against r²SCAN+rVV10": {"on_each_member's_sign": {"agree": 6, "disagree": 0}, "on_each_pair's_order": {"agree": 13, "disagree": 2}, "mean_difference": 0.467, "mean_absolute_difference_as_percent_of_the_mean_size": 26.1, "mean_absolute_difference_in_changes_between_members_as_percent_of_their_mean_size": 21.6}}}]}